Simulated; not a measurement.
{"formula": "KCuHfTeSe2", "space_group": "P2_1/m", "property": "relaxed structure and formation energy", "method": {"name": "r²SCAN+rVV10", "program": "dft"}, "notes": ["A learned potential took the relaxation's first steps, and DFT finished it. No distortion of lower symmetry was looked for, except any that an order of spins or orbitals brings, so the crystal may be unstable against one.", "The values with spin–orbit coupling rest on a further run, with no atom moved. All the others leave it out.", "The hull is built from a list of measured and predicted phases of these elements, in the same method. Most of those were relaxed by a learned potential and then loosely by DFT, which in a few left the potential's cell as it was.", "In our tests the cohesive energies of 22 transition metals missed by 0.4 eV per atom on average, and a compound carries its elements' errors in proportion.", "A label such as Se1 counts that element's sites, in the structure's order.", "Our list of phases has no other structure of this formula, so none was compared.", "r²SCAN+rVV10 puts Cu's and Ag's filled d levels too high, so such a compound's gap is typically 0.6 to 1.1 eV too narrow, and can close."], "caution": "Some of these results are doubtful; see the notes after them.", "structure": {"cell": {"a": 8.564, "b": 3.932, "c": 9.783, "beta": 110.73}, "sites": [["K", "2e", 0.2842, 0.25, 0.2647], ["Cu", "2e", 0.4185, 0.25, 0.9048], ["Hf", "2e", 0.8166, 0.25, 0.3391], ["Te", "2e", 0.7492, 0.25, 0.037], ["Se", "2e", 0.3884, 0.25, 0.6463], ["Se", "2e", 0.9554, 0.25, 0.6365]], "relaxed_in": "r²SCAN+rVV10", "before_relaxation": {"source": "a calculated one from the Open Quantum Materials Database", "space_group": "P2_1/m", "cell": {"a": 8.399, "b": 3.95, "c": 10.402, "beta": 112.54}, "sites": [["K", "2e", 0.2483, 0.25, 0.2287], ["Cu", "2e", 0.4186, 0.25, 0.8979], ["Hf", "2e", 0.8112, 0.25, 0.3406], ["Te", "2e", 0.7592, 0.25, 0.0541], ["Se", "2e", 0.4049, 0.25, 0.6577], ["Se", "2e", 0.9479, 0.25, 0.6243]]}}, "values": {"formation_energy_eV_per_atom": -1.182, "energy_above_hull_meV_per_atom": 0, "cohesive_energy_eV_per_atom": 4.46, "band_gap_eV": 0.0, "states_at_fermi_level_per_eV_per_atom": 0.07, "unenhanced_sommerfeld_coefficient_mJ_per_K2_per_mol_of_atoms": 0.17, "density_g_per_cm3": 6.11, "volume_Å3_per_atom": 25.68, "magnetic_order": "none", "formation_energy_with_spin_orbit_eV_per_atom": -1.177, "band_gap_with_spin_orbit_eV": 0.0, "states_at_fermi_level_with_spin_orbit_per_eV_per_atom": 0.07, "dimensions_of_bonding": 3, "is_polar": false, "nearest_neighbours_Å": {"Cu–Se": 2.45, "Cu–Te": 2.61, "Hf–Se": 2.67, "K–Se": 3.23}, "neighbours": {"K": "5 Se (2 at 3.23, 2 at 3.28 and 1 at 3.52 Å) and 2 Te at 3.47 Å", "Cu": "1 Se at 2.45 Å, 3 Te (2 at 2.61 and 1 at 2.66 Å), 2 Cu at 2.73 Å and 2 Hf at 3.20 Å [CuSeTe₃ tetrahedron, angles 98 to 118°]", "Hf": "5 Se (2 at 2.67, 2 at 2.72 and 1 at 2.73 Å), 1 Te at 2.80 Å and 2 Cu at 3.20 Å [HfSe₅Te octahedron, angles 83 to 99°]", "Te": "3 Cu (2 at 2.61 and 1 at 2.66 Å), 1 Hf at 2.80 Å and 2 K at 3.47 Å", "Se1": "1 Cu at 2.45 Å, 2 Hf at 2.67 Å and 3 K (2 at 3.28 and 1 at 3.52 Å)", "Se2": "3 Hf (2 at 2.72 and 1 at 2.73 Å) and 2 K at 3.23 Å"}, "shortest_distances_of_other_pairs_Å": {"K–K": 3.93, "Hf–Hf": 3.93}, "lowest_mixture_of_other_formulas": [{"formula": "KCuHfSe3", "space_group": "P2_1/m", "share_of_atoms": 0.667, "formation_energy_eV_per_atom": -1.293, "structure_is_from": "Alexandria"}, {"formula": "KCuHfTe3", "space_group": "P2_1/m", "share_of_atoms": 0.333, "formation_energy_eV_per_atom": -0.902, "structure_is_from": "OQMD"}], "energy_above_that_mixture_meV_per_atom": -19}, "notes_on_the_results": {"notes": ["The states at the Fermi level are averaged over about 0.1 eV. Its bands overlap so little that this average may be what gives it most of them, so they and the Sommerfeld coefficient are only rough.", "Through its 3 Te and 1 Se, Cu shares edges with 2 Cu and 2 Hf, and corners with 2 Cu (Cu–Te–Cu 98°) and 1 Hf. Through its 1 Te and 5 Se, Hf shares edges with 2 Cu and 4 Hf, and a corner with 1 Cu. That count leaves out K.", "The formation energy is relative to bcc K, fcc Cu, hcp Hf, trigonal Te and trigonal Se.", "No lower state came from starting with parallel spins.", "It has no gap, as the valence and conduction bands overlap, by at least 0.05 eV.", "With spin–orbit coupling it has no gap, as the valence and conduction bands overlap by at least 0.04 eV. Without it there is none, as they overlap by at least 0.05 eV. The two overlaps come from different k-points, so a change in them needn't all be the coupling's."], "on_the_method": {"known_error": "On compounds with a large volume per atom in our tests, it missed measured formation enthalpies by 0.06 eV per atom and volumes by 1.7% on average. Its competing phases and elements may have used any of our builds. Put on one zero, their energies agreed within 0.13 meV per atom in nine of ten, but about one magnetic run in fifty ended in another state."}}, "run_times": {"relaxation_and_ground_state": ["The learned potential PET-MAD, first guess at the structure, which DFT may not use (12 atoms): 12 s on 4 vCPUs (AMD EPYC).", "r²SCAN+rVV10 single point (12 atoms, 32 k-points, spin-polarised): 34 s on 4 vCPUs (Intel Xeon).", "r²SCAN+rVV10 single point, 4 runs (12 atoms): from 15 s (120 k-points, light settings) to 42 s (300 k-points) on 16 vCPUs (Intel Xeon), summing to 1.8 min.", "r²SCAN+rVV10 relaxation (12 atoms, 120 k-points, 8 steps): 42 s on 16 vCPUs (Intel Xeon).", "r²SCAN+rVV10 single point with band energies, 3 runs (12 atoms, 144 k-points): from 8 s (bands at 11 k-points) to 46 s (bands at 234 k-points) on 16 vCPUs, summing to 73 s.", "r²SCAN+rVV10 single point with density of states (12 atoms, 70 k-points, 560-point k-mesh for the density of states): 41 s on 16 vCPUs (Intel Xeon).", "r²SCAN+rVV10+SOC single point with density of states (12 atoms, 70 k-points, 560-point k-mesh for the density of states): 9.8 min on 16 vCPUs (Intel Xeon).", "r²SCAN+rVV10+SOC single point with band energies (12 atoms, 70 k-points, bands at 15 k-points): 40 s on 16 vCPUs (Intel Xeon).", "Together these used 4.0 vCPU-hours."]}}